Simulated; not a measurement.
{"formula": "La3Cu4Ga4", "space_group": "Immm", "property": "relaxed structure and formation energy", "method": {"name": "r²SCAN", "program": "dft", "known_error": "On alloys and other crystals with few anions or none in our tests, it missed measured formation enthalpies by 0.05 eV per atom and volumes by 1.5% on average. Its competing phases and elements may have used any of our builds. Put on one zero, their energies agreed within 0.13 meV per atom in nine of ten, but about one magnetic run in fifty ended in another state."}, "notes": ["A learned potential took the relaxation's first steps, and DFT finished it. No distortion of lower symmetry was looked for, except any that an order of spins or orbitals brings, so the crystal may be unstable against one.", "The hull is built from a list of measured and predicted phases of these elements, in the same method. Most of those were relaxed by a learned potential and then loosely by DFT, which in a few left the potential's cell as it was.", "In our tests the cohesive energies of 22 transition metals missed by 0.4 eV per atom on average, and a compound carries its elements' errors in proportion.", "The states at the Fermi level are averaged over about 0.1 eV.", "A label such as La1 counts that element's sites, in the structure's order.", "The formation energy is relative to double hcp La, fcc Cu and α-Ga."], "caution": "Some of these results are doubtful; see the notes after them.", "values": {"formation_energy_eV_per_atom": -0.465, "energy_above_hull_meV_per_atom": 50, "cohesive_energy_eV_per_atom": 3.99, "band_gap_eV": 0.0, "states_at_fermi_level_per_eV_per_atom": 0.75, "unenhanced_sommerfeld_coefficient_mJ_per_K2_per_mol_of_atoms": 1.77, "density_g_per_cm3": 6.96, "volume_Å3_per_atom": 20.6, "magnetic_order": "none", "dimensions_of_bonding": 3, "is_polar": false, "nearest_neighbours_Å": {"Cu–Ga": 2.49, "La–Cu": 3.2}, "neighbours": {"La1": "8 Cu at 3.23 Å and 4 Ga at 3.29 Å", "La2": "6 Cu (4 at 3.20 and 2 at 3.33 Å) and 8 Ga (4 at 3.25, 2 at 3.29 and 2 at 3.32 Å)", "Cu1": "2 Ga at 2.49 Å, 1 Cu at 2.51 Å and 6 La (4 at 3.23 and 2 at 3.33 Å)", "Cu2": "5 Ga (3 at 2.49 and 2 at 2.52 Å) and 4 La at 3.20 Å", "Ga1": "4 Cu (2 at 2.49 and 2 at 2.52 Å), 4 Ga at 2.98 Å and 4 La (2 at 3.29 and 2 at 3.32 Å) [distorted cuboctahedron]", "Ga2": "3 Cu at 2.49 Å and 6 La (4 at 3.25 and 2 at 3.29 Å)"}, "lowest_mixture_of_other_formulas": [{"formula": "LaGa2", "space_group": "P6/mmm", "share_of_atoms": 0.545, "formation_energy_eV_per_atom": -0.819, "structure_is_from": "the Materials Project"}, {"formula": "LaCu5", "space_group": "P6/mmm", "share_of_atoms": 0.364, "formation_energy_eV_per_atom": -0.137, "structure_is_from": "the Materials Project"}, {"formula": "LaCu2", "space_group": "P6/mmm", "share_of_atoms": 0.091, "formation_energy_eV_per_atom": -0.195, "structure_is_from": "the Materials Project"}], "energy_above_that_mixture_meV_per_atom": 50}, "structure": {"cell": {"a": 4.17, "b": 4.248, "c": 25.59}, "sites": [["La", "2a", 0, 0, 0], ["La", "4j", 0.5, 0, 0.3494], ["Cu", "4i", 0, 0, 0.4511], ["Cu", "4j", 0.5, 0, 0.1967], ["Ga", "4i", 0, 0, 0.2502], ["Ga", "4j", 0.5, 0, 0.0994]], "relaxed_in": "r²SCAN", "before_relaxation": {"source": "a calculated one from the Alexandria database", "space_group": "Immm", "cell": {"a": 4.196, "b": 4.262, "c": 25.775}, "sites": [["La", "2a", 0, 0, 0], ["La", "4j", 0.5, 0, 0.3496], ["Cu", "4i", 0, 0, 0.4513], ["Cu", "4j", 0.5, 0, 0.196], ["Ga", "4i", 0, 0, 0.2502], ["Ga", "4j", 0.5, 0, 0.0994]]}}, "notes_on_the_results": {"notes": ["Another structure of this formula, one from Alexandria in space group Immm too but with its atoms arranged differently, lies 15 meV per atom below the crystal. That structure has a formation energy of −0.479 eV per atom and 20.7 Å³ per atom, and is listed with 11 atoms in its primitive cell. On its own mesh of k-points, that structure's gap is zero in r²SCAN.", "No lower state came from starting with parallel or opposed spins."]}, "run_times": {"relaxation_and_ground_state": ["The learned potential PET-MAD, first guess at the structure, which DFT may not use (11 atoms): 14 s on 4 vCPUs (Intel Xeon).", "r²SCAN single point, 8 runs (11 atoms): from 9 s (200 k-points, light settings) to 32 s (400 k-points) on 4 vCPUs, summing to 2.2 min.", "r²SCAN single point, 4 runs (22 atoms, spin-polarised, light settings): from 11 s to 78 s (both of those: 72 k-points) on 16 vCPUs, summing to 2.8 min.", "r²SCAN relaxation, 2 runs (11 atoms): 12 s (200 k-points, 5 steps) and 39 s (400 k-points, 4 steps) on 16 vCPUs (Intel Xeon).", "r²SCAN single point with band energies (11 atoms, 200 k-points, bands at 174 k-points): 25 s on 16 vCPUs (Intel Xeon).", "Together these used 75 vCPU-minutes."]}}